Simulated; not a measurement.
{"formula": "ThCl4", "space_group": "I4_1/amd", "property": "refractive index and optical absorption", "method": {"name": "r²SCAN+rVV10 by independent particles, moved to HSE06's gap, without excitons, local fields, phonons or spin–orbit coupling", "program": "dft", "known_error": "In our tests on 54 crystals with direct gaps over 1.2 eV, it missed the refractive index measured below the gap by 3% on average, while Abbe numbers were about a quarter too high, and absorption near the edge was often only half the measured."}, "notes": ["The onsets rest on HSE06's gap, which is too narrow in such halides, and leave out excitons, which lower a real edge and so take back part of that error. In our tests on five, that gap lay from 1.5 eV under the measured edge of absorption to 0.3 above it.", "The remaining notes are on the crystal's structure and ground state.", "A real form can lie above another if it is made at high pressure or temperature. DFT can also misrank two forms, as r²SCAN puts rutile above anatase, and hcp Co above bcc.", "The gap of a halide in r²SCAN+rVV10 is typically 25 to 35% too narrow, by our tests.", "With spin–orbit coupling a gap in r²SCAN+rVV10 is usually too narrow, so it needn't be nearer the real one than the gap without."], "structure": {"origin_choice": 2, "cell": {"a": 8.508, "c": 7.46}, "sites": [["Th", "4a", 0, 0.75, 0.125], ["Cl", "16h", 0, 0.0629, 0.2024]], "relaxed_in": "r²SCAN+rVV10", "starting_structure": "a measured one from the Crystallography Open Database"}, "values": {"refractive_index_at_long_wavelengths": 1.9, "electronic_permittivity": 3.62, "refractive_index_at_589_nm": 1.94, "refractive_index_at_589_nm_by_polarisation": {"across c": 1.95, "along c": 1.92}, "birefringence_at_long_wavelengths": 0.031, "birefringence_at_589_nm": 0.033, "abbe_number": 35, "onset_of_direct_absorption_at_1_per_μm_eV": 5.53, "onset_above_band_gap_eV": 0.21, "onset_of_direct_absorption_at_10_per_μm_eV": 5.78, "direct_absorption_at_589_nm_per_μm": 0, "efficiency_of_an_ideal_solar_cell_0.5_μm_thick_by_direct_absorption_percent": 0.0}, "ground_state": {"method": "r²SCAN+rVV10", "program": "dft", "energy_above_hull_meV_per_atom": 14, "magnetic_order": "none"}, "notes_on_the_results": {"notes": ["Every transition is moved up by 1.19 eV, which makes the least direct gap 5.39 eV, as in HSE06. The band gap in HSE06 is 5.32 eV, and without phonons nothing is absorbed between the two.", "The transition across r²SCAN+rVV10's least direct gap, at Γ, is forbidden or nearly so: its Kane energy 2|p|²/m is under 0.01 eV. The first transition at that point whose mean Kane energy is 1 eV or more lies 0.84 eV higher.", "Some polarisation reaches 1 per μm at 5.47 eV, and at 5.63 eV all of them do, a spread of 0.15 eV. By axis, it is first reached at 5.63 eV across c and 5.47 eV along c.", "Up to 12 eV, the mean ε₂, smoothed, has peaks of 4.3 at 6.4 eV and 5.5 at 9.6 eV.", "The remaining notes are on the crystal's structure and ground state.", "The crystal lies 14 meV per atom above another structure of this formula, one from the Materials Project in space group I4_1/a."]}, "run_times": {"this_property": ["HSE06 single point with band energies, 2 runs (10 atoms, 3×3×3 k-mesh): 13 s (bands at 1 k-point) and 15 s (bands at 5 k-points) on 16 vCPUs (AMD EPYC).", "r²SCAN+rVV10 single point with independent-particle optics, 2 runs (10 atoms, 4×4×4 k-mesh): 19 s (1 k-point for the optics, 49 empty bands) and 66 s (73 empty bands) on 4 vCPUs (AMD EPYC).", "Together these used 13 vCPU-minutes."]}}